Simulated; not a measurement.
{"formula": "MgO", "space_group": "P6_3/mmc", "property": "orbital make-up of the electronic states", "method": {"name": "r²SCAN, with Löwdin's projections of the states", "program": "our DFT code", "known_error": "In our tests on 61 crystals, our DFT code and VASP agreed within 0.05 eV on a centre and 1 point on a share nine times in ten, but another choice of orbitals often changes a share by 10 to 60% of itself, and typically moves a centre by 0.1 eV, or by 0.3 for an early metal's d and 0.7 for a metal's p."}, "notes": ["Our DFT code projects the states on free atoms' orbitals, made orthogonal by Löwdin's method, and our own script averages over energy, so counts and shares are approximate.", "A shell's centre is the mean energy of the middle 80% of its filled states, over all its element's atoms, and its marks are the means around their 10% and 90% points. Its count includes its share of the bonds, so a formally empty shell has one too.", "What a shell has below the lowest energy that is counted, as in the 2s bands of N, O and F, is left out, so its count can be short.", "Energies are from the valence-band top, and states are counted down to −12 eV. A shell may have gaps between its marks, so its centre is a mean and needn't be a level. Weight in a distant band can pull a mark far out, and the centre too.", "The shares of the highest filled and the lowest empty state are means over any states that are degenerate with them. Those within 0.3 eV can differ, since a flatter band nearby can outweigh that state.", "The remaining notes are on the crystal's structure and ground state.", "The gap in r²SCAN is typically 20 to 30% too narrow, by our tests."], "caution": "Some of these results are doubtful; see the notes after them.", "structure": {"cell": {"a": 2.965, "c": 29.46}, "sites": [["Mg", "2a", 0, 0, 0], ["Mg", "2b", 0, 0, 0.25], ["Mg", "4f", "1/3", "2/3", 0.0825], ["Mg", "4f", "1/3", "2/3", 0.6649], ["O", "4e", 0, 0, 0.1237], ["O", "4f", "1/3", "2/3", 0.2061], ["O", "4f", "1/3", "2/3", 0.5412]], "relaxed_in": "r²SCAN", "starting_structure": "a calculated one from the Alexandria database"}, "values": {"filled_shells": {"O 2p": {"electrons_per_atom": 5.5, "centre_eV": -1.88, "lower_mark_eV": -3.8, "upper_mark_eV": -0.5}}, "shares_within_0.3_eV_of_the_valence_band_top_percent": {"O 2p": 98, "the rest": 2}, "shares_within_0.3_eV_of_the_conduction_band_bottom_percent": {"O 2p": 7, "the rest": 93}, "shares_of_the_highest_filled_state_percent": {"O 2p": 99, "the rest": 1}, "shares_of_the_lowest_empty_state_percent": {"O 2p": 3, "the rest": 97}}, "ground_state": {"method": "r²SCAN", "program": "our DFT code", "energy_above_hull_meV_per_atom": 44, "magnetic_order": "none"}, "notes_on_the_results": {"notes": ["The rest of the states lies in shells that aren't named, such as most elements' outer s, or in no orbital, as between the atoms. At the conduction-band bottom it is so large that the named shells are a poor description. Most metals' empty p shells aren't projected on, so their neighbours' counts and shares take in part of that weight.", "The remaining notes are on the crystal's structure and ground state.", "The crystal lies 44 meV per atom above another structure of this formula, a measured one (COD 9006768) in space group Fm-3m."]}, "run_times": {"this_property": ["Our DFT code, r²SCAN single point with density of states (24 atoms, 300 k-points, 1,452-point k-mesh for the density of states): 18 s on 16 vCPUs (AMD EPYC)."]}}